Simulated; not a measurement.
{"formula": "Sr4CoO6", "space_group": "R-3c", "property": "a calculation that gave no result", "of": {"calculation": "a slab", "settings": {"faces": 3, "most_electrons": 3000, "hybrid_electrons": 1650, "states": true, "thickness": 12, "hybrid": true}, "face": "(0 1 -1 2)", "cut": "1 of 2"}, "method": {"name": "a slab, for the crystal as relaxed in r²SCAN+U (U = 2.3 eV on Co)", "program": "dft"}, "notes": ["The remaining notes are on the crystal's structure and ground state.", "In our tests on oxides, the gap in r²SCAN with a U missed measured ones by 0.5 eV on average, and was about as often too wide as too narrow.", "r²SCAN+U can choose the wrong magnetic order, or give one to a crystal that really has none."], "caution": "Some of these results are doubtful; see the notes after them.", "structure": {"cell": {"a": 9.593, "c": 11.82}, "sites": [["Sr", "6a", 0, 0, 0.25], ["Sr", "18e", 0.3703, 0, 0.25], ["Co", "6b", 0, 0, 0], ["O", "36f", 0.0244, 0.1777, 0.4048]], "relaxed_in": "r²SCAN+U (U = 2.3 eV on Co)", "starting_structure": "a guess, made by putting other elements into another crystal's structure, and relaxing or resizing it with learned potentials"}, "ground_state": {"method": "r²SCAN+U", "program": "dft", "energy_above_hull_meV_per_atom": 20, "magnetic_order": "ferromagnetic", "kind_of_order_is_decided_in_this_method": false}, "notes_on_the_results": {"notes": ["Those differ slightly, which adds to the error of any difference between the runs, and can by itself fail a check.", "The slab of (0 1 -1 2) gave no values. A run needed more time or memory than it was given.", "The remaining notes are on the crystal's structure and ground state.", "The magnetic order is undecided, since the lowest states are too close to rank with confidence.", "The gap depends on the order: in r²SCAN+U and on the same k-points, another state, with opposed spins and no net moment, has a gap that is 0.12 eV wider."]}, "run_times": {"this_calculation": ["The learned potential PET-OMat, first guess at the structure, which DFT may not use (22 atoms): 10 s on 4 vCPUs (Intel Xeon).", "The learned potential PET-OMat, screening and relaxations of candidate slabs, 5 runs: from 49 s (at most 96 atoms, 1 face) to 7.2 min (at most 96 atoms, 10 faces) on 16 vCPUs (AMD EPYC), summing to 16 min.", "r²SCAN+U relaxation in a fixed cell, 11 runs (spin-polarised): from 53 s (22 atoms, 45 k-points, 5 steps) to 32 min (110 atoms, 12 k-points, cell with vacuum, 17 steps) on 16 vCPUs (Intel Xeon), summing to 83 min.", "r²SCAN+U single point, 18 runs (spin-polarised): from 13 s (22 atoms, 45 k-points) to 24 min (110 atoms, 9 k-points, cell with vacuum) on 16 vCPUs, summing to 82 min.", "r²SCAN+U single point (22 atoms, 36 k-points, spin-polarised): 51 s on 4 vCPUs (Intel Xeon).", "r²SCAN+U single point with band energies, 2 runs (110 atoms, bands at 17 k-points, spin-polarised, cell with vacuum): 12 min (15 k-points) and 15 min (9 k-points) on 16 vCPUs (Intel Xeon).", "r²SCAN+U single point with band energies (22 atoms, 3×3×3 k-mesh, bands at 1 k-point, spin-polarised): 29 s on 4 vCPUs (Intel Xeon).", "HSE06 single point with band energies (22 atoms, 3×3×3 k-mesh, bands at 2 k-points, spin-polarised): 89 s on 16 vCPUs (Intel Xeon).", "HSE06 single point, unfinished, 2 runs (66 atoms, spin-polarised, cell with vacuum): 10 h (6 k-points) and 20 h (4 k-points) on 16 vCPUs (Intel Xeon).", "r²SCAN+U relaxation in a fixed cell, with its SCF unconverged (66 atoms, 6 k-points, spin-polarised, cell with vacuum): 15 min on 16 vCPUs (Intel Xeon).", "r²SCAN+U relaxation in a fixed cell (66 atoms, 6 k-points, spin-polarised, cell with vacuum, 17 steps): 4.1 h on 32 vCPUs (Intel Xeon).", "r²SCAN+U single point, unfinished (110 atoms, 48 k-points, spin-polarised, cell with vacuum): 67 min on 32 vCPUs (Intel Xeon).", "HSE06 single point, with its SCF unconverged (66 atoms, 6 k-points, spin-polarised, cell with vacuum): 17 min on 16 vCPUs (Intel Xeon).", "Together these used 712 vCPU-hours."]}}